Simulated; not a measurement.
{"film": "amorphous In–Ga oxide (In:Ga = 1:1)", "defect": "an oxygen vacancy", "method": "Plane-wave PAW DFT in VASP 6.6.1, with the potentials In_d, Ga_d_GW, Zn, O and H, at 450 eV, in a periodic amorphous cell of about 72 metal atoms, made self-consistent at the one k-point (¼, ¼, ¼). Each run begins with a rough one in PBEsol, which in a charged cell gives a BRMIX warning, as it starts from neutral atoms. Every run is a single point at a structure that r²SCAN relaxed in our DFT code, in a cell that a learned potential had quenched. A defect's structure is a minimum from a search about one site. It needn't be the lowest there, nor its charge the stable one. The cell has one defect for about 100 O, and a uniform background cancels any charge. Its O are matched to the perfect film's by the least movement, which also names any vacant site, and a distance from the defect is from the nearest of that site and its H. r²SCAN and LAK are meta-GGAs, and HSE06 is a screened hybrid. A shift is a core electron's binding energy, as XPS sees it, less its element's mean in the perfect cell. An initial-state shift has no hole, and is that of the depth of r²SCAN's 1s level, for the metals too. A shift with the hole comes from the cost in total energy of taking an electron from one atom's O 1s, In 3d, Ga 2p or Zn 2p shell and out of the cell, while the valence electrons relax, without spin, and the atoms and the other core electrons are held. That cost less the 1s level's depth is set against its mean over eight O, or two atoms of that metal, drawn at random from the perfect cell, and the difference is added to the initial-state shift. A defect's cell is aligned with the perfect one on the levels of the half of the atoms that lie furthest from the defect. The atoms described are any hydroxyl's O, the nearest metal to any H on metal and, where electrons are trapped, the nearby metal or pair of metals whose spheres gain most s electrons in r²SCAN. Beside an H, those must also match the metals that hold the electrons in our DFT code. If that leaves no O or no metal, the most changed one is added, which is that within 4 Å whose 1s level the defect moves most, up or down. In, Ga and Zn count as bonded to O within 2.65, 2.35 and 2.5 Å, and to H within 2.45, 2.2 and 2.25, and H to O within 1.3.", "film's_making": "The film is modelled by 8 cubic, periodic and stoichiometric cells of 180 atoms, with no surface and no hydrogen of their own. A learned potential cooled each from a melt, at 10 K/ps from 1,900 to 700 K, at no pressure. r²SCAN relaxed the cells to zero pressure, though a cube keeps a shear stress of about 1 GPa, and aged them: it put a vacancy (neutral, and +2) or a proton at each O, or a hydride beside each metal atom, relaxed, undid that and relaxed again, and kept any form that was over 0.04 eV lower with no O–O or metal–metal bond. A wider search can still find lower ones. A sputtered or ALD film isn't made so, and its structure may differ.", "known_errors": "An initial-state shift can have the wrong sign beside a defect: in our first 450 or so defects, r²SCAN's hole added 0.4 to 1.0 eV at a hydroxyl, and took 0.3 to 1.0 eV from a metal with trapped electrons, 0.2 ± 0.1 from a hydride's metal and 0.1 ± 0.2 from an O beside a vacancy. Beside a charged defect that was alone, with no free carriers, the shifts would be roughly 0.2 eV higher for each positive charge and lower for each negative one, which can be 100% of them, and that isn't added. The few drawn atoms leave the zero of the shifts with a hole unsure by about 0.04 eV, or 8% of a shift of 0.5 eV. In five defects' cells, a cutoff of 600 eV or four k-points moved r²SCAN's shifts by at most 0.01 eV, or 2% of their mean size. Between gases, such shifts were within about 5% of those of PySCF with all electrons, though each metal had only two or three gases. No larger cell was tried, and no second code has repeated a film.", "lab_check": "Against hydroxyls' measured O 1s shifts in eight crystalline hydroxides and oxyhydroxides, r²SCAN's were 14% (0.16 eV) off on average, mostly too small, which passes our bar of 25%. LAK's and HSE06's were 12% off. In amorphous InGaZnO₄, ZnGa₂O₄ and ZnAl₂O₄, seven separations of O 1s from a metal's line, less the same in that metal's own oxide, were 92% (0.23 eV) off in r²SCAN, which misses that bar, though the sources themselves scatter by 0.1 to 0.3 eV. The shifts of metal–metal bonds in GaSe and InSe had the right sign and were 33% too small, but are too few for a test. No shift at a vacancy or a hydride was checked.", "series": "XPS shifts: oxygen vacancies in amorphous In–Ga oxide (In:Ga = 1:1)", "cell": {"name": "cell 1, site 124, from a later search", "atoms_with_no_defect": "In36 Ga36 O108", "side_Å": 13.14, "film's_density_g/cm³": 6.02}, "charge": "+2", "metals_about_the_vacant_site_in_the_perfect_film": "In2Ga", "atoms_within_4_Å_of_the_defect_or_described_below,_by_their_numbers_in_this_cell,_xyz_in_Å": "the vacant site: 0.00 0.00 0.00; O 97: 1.28 -0.87 1.17; O 81: 0.68 1.43 -1.29; In 29: 2.08 0.26 -0.36; In 17: -0.02 -0.42 2.65; O 127: -1.13 1.28 2.29; Ga 36: -0.91 2.38 -1.62; Ga 51: -2.01 -0.88 -2.11; O 153: -1.98 0.95 -2.25; Ga 48: -1.37 -2.80 0.47; O 94: 0.21 -3.18 -0.32; Ga 59: 1.76 -2.64 0.54; O 131: -2.53 -1.88 -0.63; O 165: -1.26 -2.07 2.20; O 146: -0.39 -1.42 -2.95; O 108: 2.80 -1.69 -0.77; O 147: -1.68 3.13 -0.11; Ga 70: -1.10 3.00 1.61; O 164: -3.47 0.13 0.88; O 174: 2.44 1.82 2.44; O 145: 3.22 1.38 -1.86; Ga 49: 1.85 2.54 -2.42", "about_this_form": ["A wider search in r²SCAN has since found a lower form at this site and charge.", "The perfect film here is a lower form of the cell, to which the search for this defect led, though the drawn atoms are the first form's.", "The film doesn't go back once this defect is undone, so its changes include a lasting rearrangement."], "atoms": [{"line": "O 1s of atom 174", "is": "the most changed O within 4 Å", "neighbours_(and_how_many_O_each_metal_has)": "Ga at 1.85 Å (4 O), Ga at 1.88 Å (5 O), In at 2.21 Å (5 O)", "from_the_defect_Å": 3.9, "in_the_perfect_film": "Ga at 1.89 Å (4 O), Ga at 1.91 Å (4 O), In at 2.40 Å (5 O)", "moved_from_there_Å": 0.45, "initial-state_shift_in_r²SCAN_eV": -0.15, "of_which_the_change_from_the_perfect_film_eV": -0.53, "shift_with_the_hole_eV": {"r²SCAN": -0.02, "LAK": 0.01, "HSE06": -0.03}}, {"line": "Ga 2p of atom 49", "is": "the most changed metal within 4 Å", "neighbours": "O at 1.86, 1.88, 1.89, 1.97 and 1.98 Å; nearest metal Ga at 2.88 Å", "from_the_defect_Å": 3.97, "in_the_perfect_film": "O at 1.85, 1.86, 1.87, 1.97 and 2.13 Å; nearest metal Ga at 2.91 Å", "moved_from_there_Å": 0.41, "initial-state_shift_in_r²SCAN_eV": -0.39, "of_which_the_change_from_the_perfect_film_eV": -0.25, "shift_with_the_hole_eV": {"r²SCAN": -0.4, "LAK": -0.4, "HSE06": -0.41}}], "other_atoms_within_4_Å": {"columns": "the atom (and its neighbours), its distance from the defect in Å, its initial-state shift in r²SCAN, and the change in that from the perfect film, in eV", "rows": ["O 97 (In2Ga, was In3Ga) 1.94 -0.13 -0.16", "O 81 (InGa2) 2.04 -0.28 -0.08", "In 29 (5 O) 2.13 0.13 -0.03", "In 17 (4 O, was 5 O) 2.68 0.22 -0.14", "O 127 (In2Ga) 2.86 0.01 -0.25", "Ga 36 (5 O) 3.02 -0.12 -0.01", "Ga 51 (4 O) 3.04 0.10 -0.01", "O 153 (InGa2) 3.15 -0.33 0.16", "Ga 48 (4 O) 3.15 -0.02 -0.03", "O 94 (InGa2) 3.20 -0.35 0.01", "Ga 59 (5 O) 3.22 -0.40 0.07", "O 131 (Ga3) 3.22 0.25 -0.09", "O 165 (InGa2) 3.27 0.42 -0.11", "O 146 (InGa2) 3.30 0.28 0.21", "O 108 (In2Ga2, was InGa2) 3.36 0.26 0.49", "O 147 (InGa2) 3.55 -0.26 -0.11", "Ga 70 (4 O) 3.58 -0.09 -0.23", "O 164 (In2Ga) 3.58 -0.96 -0.31", "O 145 (In3Ga) 3.97 0.17 -0.10"]}, "initial-state_shifts_in_r²SCAN_of_the_cell's_107_O": {"mean_change_from_the_perfect_film_of_the_13_within_4_Å_eV": -0.07, "greatest_eV": {"here": 0.68, "at_the_same_sites_in_the_perfect_film": 0.72}, "number_over_+0.8_eV": {"here": 0, "at_the_same_sites_in_the_perfect_film": 0}}, "rough_addition_to_the_shifts_beside_the_defect_if_it_were_alone,_with_no_background_or_free_carriers,_as_a_point_charge_in_the_film's_calculated_static_permittivity_eV": 0.39, "mean_seconds_for_one_hole_on_16_vCPUs,_with_the_last_two_starting_from_r²SCAN's_orbitals": {"the start in PBEsol": 278, "r²SCAN": 481, "LAK": 620, "HSE06": 2958}, "run_times": ["r²SCAN ground state, with core levels and field gradients, in VASP, 2 runs (179 to 180 atoms): 774 to 843 s each on 16 vCPUs (AMD EPYC).", "single points with a core hole in r²SCAN, then LAK, then HSE06, in VASP, 2 runs (179 atoms): 4,072 to 4,607 s each on 16 vCPUs (AMD EPYC).", "LAK ground state, with core levels and field gradients, in VASP (179 atoms): 756 s on 16 vCPUs (AMD EPYC).", "HSE06 ground state, with core levels and field gradients, in VASP (179 atoms): 3,029 s on 16 vCPUs (Intel Xeon)."]}